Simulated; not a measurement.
{"formula": "ZrC", "space_group": "Fm-3m", "property": "relaxed structure and ground state", "method": {"name": "B3LYP", "program": "dft", "in_general": "The crystal is relaxed with density functional theory in a plane-wave PAW code, using B3LYP, a hybrid functional that was fitted to molecules, with a fifth of exact exchange, with spin. DFT starts from a learned potential's guess (PET-MAD or PET-OMat) where that lies near the starting structure, and from the starting structure too where the guess goes far. A few collinear magnetic orders are tried wherever a moment survives, and the relaxation keeps the starting symmetry unless such an order lowers it. All this is at 0 K, for perfectly ordered crystals, without zero-point energy, spin–orbit coupling, a Hubbard U or long-range dispersion forces. Here r²SCAN relaxes each crystal first and searches its magnetic orders. B3LYP then relaxes it again on a coarser k-mesh, and its energy is corrected to the usual mesh by the change that r²SCAN shows between the two. In HSE06, where we tested it, that leaves an error of about 2 meV per atom in an insulator, and up to 20 in a metal. Where both functionals give a crystal no moments and a gap of over 0.15 eV, and r²SCAN shows that the coarser mesh displaces its structure, that is corrected in the same way."}, "notes": ["B3LYP began from r²SCAN's result, and ran on a coarser k-mesh. Its energy is corrected to the usual mesh by the change that r²SCAN shows between the two, which in a metal leaves it uncertain by 5 to 20 meV per atom."], "values": {"volume_Å3_per_atom": 13.27, "density_g_per_cm3": 6.46, "formation_energy_eV_per_atom": -0.957, "band_gap_eV": 0.0, "magnetic_order": "none"}, "structure": {"cell": {"a": 4.735}, "sites": [["Zr", "4a", 0, 0, 0], ["C", "4b", 0.5, 0.5, 0.5]], "relaxed_in": "B3LYP", "starting_structure": "a measured one from the Crystallography Open Database", "before_relaxation": {"space_group": "Fm-3m", "cell": {"a": 4.7}, "sites": [["Zr", "4a", 0, 0, 0], ["C", "4b", 0.5, 0.5, 0.5]]}}, "measured": ["Measured at 298 K: a = 4.700 Å (Journal of Solid State Chemistry, 2012; COD 1562921). The relaxed volume is 2.2% larger."], "notes_on_the_results": {"notes": ["Relaxed ZrC: space group Fm-3m, 2 atoms in the primitive cell, 13.27 Å³ per atom, 6.46 g/cm³", "Neighbours: Zr has 6 C at 2.37 Å and 12 Zr at 3.35 Å [ZrC₆ octahedron]. C has 6 Zr at 2.37 Å.", "Formation energy: −0.957 eV per atom, from hcp Zr (space group P6_3/mmc) and graphite (space group P6_3/mmc).", "Magnetism: no moments. No lower state with moments came from a search in r²SCAN.", "r²SCAN had relaxed the crystal to 13.07 Å³ per atom.", "Band gap (B3LYP): none, so it is a metal."]}, "run_times": {"this_calculation": ["r²SCAN single point, 6 runs (2 atoms): from 1 s (2,000 k-points, light settings) to 3 s (2,000 k-points, spin-polarised, light settings) on 4 vCPUs (Intel Xeon), summing to 11 s.", "r²SCAN relaxation, 2 runs (2 atoms, 4 steps): 6 s (15×15×15 k-mesh) and 6 s (20×20×20 k-mesh) on 4 vCPUs (Intel Xeon).", "B3LYP relaxation (2 atoms, 12×12×12 k-mesh, 4 steps): 2.1 min on 16 vCPUs (Intel Xeon).", "Together these used 35 vCPU-minutes."]}}